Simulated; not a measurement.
{"formula": "ZrSe2", "space_group": "R-3m", "property": "dielectric response", "method": {"name": "r²SCAN perturbation theory for the field, and r²SCAN+rVV10 finite displacements for the vibrations, at 0 K", "program": "dft", "known_error": "In our tests against measurements, in r²SCAN, electronic permittivities over 5, in transition metals' compounds, were typically 16% too high (12 crystals), and static ones over 40 were from 6 to 130% too high, the largest worst (8, mostly measured at room temperature)."}, "notes": ["In our tests on crystals that have gaps under 1.5 eV and no Pb or Bi, the electronic permittivity was up to 40% off.", "The indices and the reflectance, at normal incidence, hold well below the gap and above the vibrations, and the polarisability is by Clausius and Mossotti's relation. A single permittivity is a mean over directions, and the single index and the reflectance follow from the mean electronic permittivity. The principal indices are listed lowest first, and the birefringence is their spread.", "Tensors have x along a and y in the plane of a and b, and a Born tensor is that of the atom at its site's listed position, with a row for each direction of the field.", "The listed frequencies are harmonic, at Γ and transverse, with each degenerate set given once. Stability away from Γ wasn't calculated."], "caution": "Some of these results are doubtful; see the notes after them.", "structure": {"cell": {"a": 3.792, "c": 19.047}, "sites": [["Zr", "3a", 0, 0, 0], ["Se", "6c", 0, 0, 0.2511]], "relaxed_in": "r²SCAN+rVV10", "starting_structure": "a calculated one from the Alexandria database"}, "values": {"static_permittivity": 40.8, "electronic_permittivity": 10.0, "ionic_permittivity": 30.7, "refractive_index": 3.17, "principal_refractive_indices": [2.35, 3.505, 3.505], "birefringence": 1.155, "reflectance_below_the_gap": 0.27, "electronic_polarisability_Å3_per_formula_unit": 14.2, "static_permittivity_tensor": [[58.1, 0, 0], [0, 58.1, 0], [0, 0, 6.1]], "electronic_permittivity_tensor": [[12.3, 0, 0], [0, 12.3, 0], [0, 0, 5.52]], "born_charges_e": [{"site": "Zr", "mean": 5.41, "tensor": [[7.2, 0, 0], [0, 7.2, 0], [0, 0, 1.83]]}, {"site": "Se", "mean": -2.7, "tensor": [[-3.6, 0, 0], [0, -3.6, 0], [0, 0, -0.92]]}], "infrared_active_frequencies_cm-1": [110, 250], "permittivity_that_each_adds": [30.5, 0.19], "other_optical_frequencies_cm-1": [148, 195], "highest_polar_longitudinal_frequency_cm-1": 263}, "ground_state": {"method": "r²SCAN+rVV10", "program": "dft", "energy_above_hull_meV_per_atom": 10, "magnetic_order": "none"}, "notes_on_the_results": {"notes": ["The least direct gap is only 1.38 eV in r²SCAN, whose gaps are usually too narrow, so the electronic permittivity and the figures that follow from it may be too large. In our tests r²SCAN's ε∞ was 7% above measurement in GaAs, but 29% in Cu₂O, whose band edge has d states.", "Of the 30.7 that the ions add to the mean permittivity, 30.5 comes from the vibration at 110 cm⁻¹ (kinetic energy 63% Zr and 37% Se). The polar vibrations' mean frequency, weighted by what each adds and taken over inverse squares, is 111 cm⁻¹.", "The lowest optical vibration's kinetic energy is 63% Zr and 37% Se, and the highest one's 63% Zr and 37% Se.", "The structure's symmetry forbids piezoelectricity.", "The remaining notes are on the crystal's structure and ground state.", "The crystal lies 10 meV per atom above another structure of this formula, one from the Materials Project in space group P-3m1.", "At its size, the gap in r²SCAN+rVV10 is typically 20 to 40% too narrow, by our tests, and can be under half the real one."]}, "run_times": {"this_property": ["r²SCAN+rVV10 finite-difference Γ-point phonons with their ground state (3 atoms, 256 k-points): 9 s on 16 vCPUs (AMD EPYC).", "r²SCAN DFPT permittivity and Born charges with their ground state (3 atoms, 256 k-points, 864-point k-mesh for the density and further k-points of its own for the field's response): 36 s on 4 vCPUs (AMD EPYC).", "Together these used 4.8 vCPU-minutes."]}}